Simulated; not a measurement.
{"formula": "Rb2PbZnO4", "space_group": "I-4", "property": "relaxed structure and formation energy", "method": {"name": "r²SCAN", "program": "dft", "known_error": "On oxides and halides in our tests, it missed measured formation enthalpies by 0.07 eV per atom and volumes by 1% on average. Its competing phases and elements may have used any of our builds. Put on one zero, their energies agreed within 0.13 meV per atom in nine of ten, but about one magnetic run in fifty ended in another state."}, "notes": ["A learned potential took the relaxation's first steps, and DFT finished it. No distortion of lower symmetry was looked for, except any that an order of spins or orbitals brings, so the crystal may be unstable against one.", "The values with spin–orbit coupling rest on a further run, with no atom moved. All the others leave it out. In our tests on four compounds of Pb, formation energies lay 0.12 eV per atom below measured enthalpies on average without the coupling, and 0.03 below with it.", "The hull is built from a list of measured and predicted phases of these elements, in the same method. Most of those were relaxed by a learned potential and then loosely by DFT, which in a few left the potential's cell as it was.", "Without spin–orbit coupling, which lowers free atoms of Tl, Pb, Bi and Po, the cohesive energy is too high.", "A label such as Rb1 counts that element's sites, in the structure's order.", "The formation energy is relative to bcc Rb, fcc Pb, hcp Zn and O₂ molecules.", "Our list of phases has no other structure of this formula, so none was compared.", "The gap of an oxide of Zn, Cd, In or tetravalent Sn in r²SCAN is often half the real one."], "values": {"formation_energy_eV_per_atom": -1.391, "energy_above_hull_meV_per_atom": 30, "cohesive_energy_eV_per_atom": 3.53, "band_gap_eV": 1.25, "gap_is_direct": true, "least_direct_gap_eV": 1.25, "density_g_per_cm3": 5.73, "volume_Å3_per_atom": 18.39, "magnetic_order": "none", "formation_energy_with_spin_orbit_eV_per_atom": -1.368, "band_gap_with_spin_orbit_eV": 1.26, "least_direct_gap_with_spin_orbit_eV": 1.26, "dimensions_of_bonding": 3, "is_polar": false, "nearest_neighbours_Å": {"Zn–O": 1.96, "Pb–O": 2.08, "Rb–O": 2.84}, "neighbours": {"Rb1": "8 O (4 at 2.87 and 4 at 3.36 Å)", "Rb2": "8 O (4 at 2.84 and 4 at 3.47 Å)", "Pb": "4 O at 2.08 Å [PbO₄ tetrahedron, angles 105 to 119°]", "Zn": "4 O at 1.96 Å [ZnO₄ tetrahedron, angles 102 to 126°]", "O": "1 Zn at 1.96 Å, 1 Pb at 2.08 Å (Zn–O–Pb 128°) and 4 Rb (2 at 2.84 to 2.87 and 2 at 3.36 to 3.47 Å)"}, "shortest_distances_of_other_pairs_Å": {"Rb–Rb": 3.64, "Rb–Pb": 3.64, "Rb–Zn": 3.64, "Pb–Zn": 3.64}, "lowest_mixture_of_other_formulas": [{"formula": "Rb2PbO3", "space_group": "Pnma", "share_of_atoms": 0.75, "formation_energy_eV_per_atom": -1.349, "structure_is_from": "the Materials Project"}, {"formula": "ZnO", "space_group": "P6_3mc", "share_of_atoms": 0.25, "formation_energy_eV_per_atom": -1.636, "structure_is_from": "the Materials Project"}], "energy_above_that_mixture_meV_per_atom": 30}, "structure": {"cell": {"a": 6.149, "c": 7.781}, "sites": [["Rb", "2a", 0, 0, 0], ["Rb", "2c", 0, 0.5, 0.25], ["Pb", "2b", 0, 0, 0.5], ["Zn", "2d", 0, 0.5, 0.75], ["O", "8g", 0.1429, 0.2543, 0.6355]], "relaxed_in": "r²SCAN", "before_relaxation": {"source": "a calculated one from the Alexandria database", "space_group": "I-4", "cell": {"a": 6.203, "c": 8.085}, "sites": [["Rb", "2a", 0, 0, 0], ["Rb", "2c", 0, 0.5, 0.25], ["Pb", "2b", 0, 0, 0.5], ["Zn", "2d", 0, 0.5, 0.75], ["O", "8g", 0.1433, 0.2538, 0.635]]}}, "notes_on_the_results": {"notes": ["Through its 4 O, Pb shares corners with 4 Zn. Through its 4 O, Zn shares corners with 4 Pb. That count leaves out Rb.", "No moments survive from a start with parallel spins.", "The band gap is direct, at Γ."]}, "run_times": {"relaxation_and_ground_state": ["The learned potential PET-MAD, first guess at the structure, which DFT may not use (8 atoms): 10 s on 4 vCPUs (Intel Xeon).", "r²SCAN single point, 3 runs (8 atoms): from 5 s (4×4×4 k-mesh, spin-polarised) to 8 s (4×4×4 k-mesh) on 4 vCPUs, summing to 20 s.", "r²SCAN relaxation (8 atoms, 4×4×4 k-mesh, 7 steps): 7 s on 4 vCPUs (AMD EPYC).", "r²SCAN single point with band energies, 2 runs (8 atoms, 4×4×4 k-mesh): 4 s (bands at 3 k-points) and 8 s (bands at 75 k-points) on 4 vCPUs (AMD EPYC).", "r²SCAN+SOC single point with band energies (8 atoms, 4×4×4 k-mesh, bands at 8 k-points): 14 s on 4 vCPUs (AMD EPYC).", "Together these used 4.2 vCPU-minutes."]}}